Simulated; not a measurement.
{"formula": "CsCrV2O7", "space_group": "P2/c", "property": "refractive index and optical absorption", "method": {"name": "r²SCAN+U by independent particles, moved to HSE06's gap, without excitons, local fields, phonons or spin–orbit coupling", "program": "dft", "known_error": "We have no test on magnets, and in our tests on 54 other crystals with direct gaps over 1.2 eV, it missed the refractive index measured below the gap by 3% on average."}, "notes": ["In a magnet one shift for all transitions is crude, and those within an ion's own shell, which colour many such crystals, are missing.", "The onsets share the error of HSE06's gap. In our tests on 44 magnetic insulators of 3d metals, HSE06 missed the measured gap, mostly an edge of absorption, by 0.7 eV on average, and was usually too wide.", "The remaining notes are on the crystal's structure and ground state.", "In our tests on oxides, the gap in r²SCAN with a U missed measured ones by 0.5 eV on average, and was about as often too wide as too narrow.", "r²SCAN+U can choose the wrong magnetic order, or give one to a crystal that really has none."], "caution": "The crystal's structure or ground state is in some doubt; see the notes after the results.", "structure": {"cell": {"a": 8.85, "b": 4.892, "c": 6.888, "beta": 100.51}, "sites": [["Cs", "2e", 0, 0.3826, 0.25], ["Cr", "2b", 0.5, 0.5, 0], ["V", "4g", 0.3402, 0.0044, 0.1257], ["O", "2f", 0.5, 0.7145, 0.25], ["O", "4g", 0.172, 0.1192, 0.6258], ["O", "4g", 0.3083, 0.3208, 0.0244], ["O", "4g", 0.3951, 0.1588, 0.3897]], "relaxed_in": "r²SCAN+U (U = 1 eV on Cr and 1 eV on V)", "starting_structure": "a calculated one from the Materials Project"}, "values": {"refractive_index_at_long_wavelengths": 2.13, "electronic_permittivity": 4.52, "refractive_index_at_589_nm": 2.21, "refractive_index_at_589_nm_by_polarisation": {"at 48° from c": 2.11, "at 37° from a": 2.2, "along b": 2.31}, "birefringence_at_long_wavelengths": 0.173, "birefringence_at_589_nm": 0.204, "abbe_number": 18, "onset_of_direct_absorption_at_1_per_μm_eV": 3.39, "onset_above_band_gap_eV": 0.26, "onset_of_direct_absorption_at_10_per_μm_eV": 3.5, "direct_absorption_at_589_nm_per_μm": 0, "efficiency_of_an_ideal_solar_cell_0.5_μm_thick_by_direct_absorption_percent": 1.7}, "ground_state": {"method": "r²SCAN+U", "program": "dft", "energy_above_hull_meV_per_atom": 14, "magnetic_order": "ferromagnetic", "kind_of_order_is_decided_in_this_method": false}, "notes_on_the_results": {"notes": ["Every transition is moved up by 1.39 eV, which makes the least direct gap 3.29 eV, as in HSE06. The band gap in HSE06 is 3.13 eV, and without a phonon or the flip of a spin nothing is absorbed between the two.", "The transition across r²SCAN+U's least direct gap, at Γ, is forbidden or nearly so: its Kane energy 2|p|²/m is under 0.01 eV. The first transition at that point whose mean Kane energy is 1 eV or more lies 2.26 eV higher.", "Some polarisation reaches 1 per μm at 3.34 eV, and at 3.59 eV all of them do, a spread of 0.25 eV. The first polarisation lies at 19° from c and the last perpendicular to the bc plane, 71° apart.", "Up to 10 eV, the mean ε₂, smoothed, has peaks of 1.4 at 3.8 eV, 5.2 at 6.0 eV and 5.5 at 8.2 eV.", "Sunlight (AM1.5G) offers 1.2 mA/cm² above the band gap of 3.13 eV, of which a film 500 nm thick on a mirror, with no reflection at its front, absorbs 0.7 by direct transitions. With only the radiative loss of a perfect absorber with that gap, a film's efficiency would be 1.7%.", "The remaining notes are on the crystal's structure and ground state.", "The magnetic order is undecided, since the lowest states are too close to rank with confidence."]}, "run_times": {"this_property": ["HSE06 single point with band energies (22 atoms, 30 k-points, bands at 8 k-points, spin-polarised): 50 s on 16 vCPUs (Intel Xeon 6975P-C).", "r²SCAN+U single point with independent-particle optics, 2 runs (22 atoms, 192 k-points, spin-polarised): 62 s (1 k-point for the optics, 62 empty bands) and 25 min (94 empty bands) on 16 vCPUs (AMD EPYC).", "Together these used 7.1 vCPU-hours."]}}